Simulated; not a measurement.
{"film": "Ir", "face": "Ir(211)", "precursor": "Ir(MeCp)(cod)", "co_reactants": ["O2", "H2"], "abbreviations": {"MeCpH": "1-methylcyclopentadiene, C6H8", "MeCp": "methylcyclopentadienyl, C6H7", "cod": "1,5-cyclooctadiene, C8H12"}, "about": "A calculated cycle of thermal atomic layer deposition (ALD), in growth on one face of the film itself, so it says nothing of nucleation on another material. Its values are calculated, and use a measurement only where they say so. The precursor and the process may never have been tried, and volatility wasn't calculated. * marks an adsorbed species, (g) a gas and (s) a solid. Formulas show which atoms are joined, and no multiple bonds.", "caveat": "In rev-vdW-DF2's tests of this slab with Cl, CO and an adatom, a finer k-mesh than the energies' moved an energy of adsorption by up to 0.008 eV (0.4%), a wider cell (where the site was the same) by 0.009 eV (0.5%), and more held layers by 0.02 eV (1.2%), where the percentages are of those energies' mean size.", "series": ["Thermal ALD on Ir(211) with O2 and then H2, in which the metal's precursor changes", "Thermal ALD on Ir(211) from Ir(MeCp)(cod), in which the co-reactant changes", "Thermal ALD from Ir(MeCp)(cod) and O2 and then H2, in which the film or its face changes"], "conditions": "Ir(MeCp)(cod) at 10 Pa for 2 s, then O2 at 100 Pa for 10 s, then H2 at 100 Pa for 10 s, each followed by 5 s in vacuum.", "method": {"slab": "The slab was cut from the crystal at rev-vdW-DF2's lattice (a = 3.859 Å), and is 8.5 Å thick, with its lowest 50% of atoms held. It has (111) terraces three atoms wide, between (100) steps.", "dft": "Plane-wave PAW DFT in our DFT code. Each adsorbed fragment and each step was calculated alone on a slab about 11 to 14 Å wide. Learned potentials proposed poses and paths, and rev-vdW-DF2 gave the structures and the adsorbates' harmonic vibrations. r²SCAN+rVV10, optB88-vdW and RPBE are single points on those. optB88-vdW is close kin to rev-vdW-DF2, so their agreement shows little. RPBE has no dispersion, and can leave a molecule unbound on those structures, which acts as a false barrier to its landing, so its kinetics means little for bulky precursors.", "network": "The steps were listed by rule: the loss of each ligand, the scissions of small fragments, chosen transfers of H and of ligands, and the ways to volatile products. A step outside that list may be faster. A metal complex or silane that any of our cycles doses is taken only in the pose in which it lands, even where a step makes it on the face. Some have a form that is lower by 0.2 to about 2 eV, so such a step can be far too slow. A larger ligand breaks down only by the one or two routes that a rough search with the learned potential PET-MAD found easiest, and takes H in one order. That choice matters: for one Ru precursor, adding other cycles' carbon fragments cut the growth 7 to 600 times, and the precursor's own deposition thousands of times.", "rates": "Harmonic transition-state theory, on the adsorbates' own modes less a saddle's lowest, with those under 50 cm⁻¹ raised to that, and ideal gases with their full entropy. There's no tunnelling, and equivalent paths count once. Diffusion and a molecule's landing in its adsorbed state are assumed to have no barrier. An atom joins or leaves a solid, with no barrier, as a bare adatom. On a flat face a lone one usually lies well above the solid, so the last ligand may leave more easily at a real step or island. A metal atom can also do so with one of the face's O, as at a kink, and in a further run with one halogen. Either can give etching, which may or may not be real. Where DFT's layers of a compound film's own elements, or of Al or Zn, gather into islands, atoms also pass straight between those and the solids, which can speed etching as well as growth, though a step's values are a lone adatom's. Other atoms first have to leave theirs.", "simulation": "Our own mean-field rate equations, with 15 sites a nm² and nothing fitted to measurements, ran from the clean face for up to 100 cycles. Residues can go on building up for thousands, so even a growth that isn't marked as still changing may later fall, or stop. By-products never return, one with a metal, Si or B but no C or H leaves no faster than its vapour pressure in that functional allows (where it isn't also a reactant, and the calculated solids and 100 Pa of O2 can make it up; RPBE's is often many powers of ten above the others', and can give false etching), and the face keeps its structure. In a cycle, residues stay on top and block the face, and a solid that their chemical potentials favour is only noted. The precursor was also run by itself, on the steps that all its cycles on this face share, and once more with its metal's carbides, nitrides, oxides and phosphides free to grow and one atomic layer of the film within reach. Any carbon of its own can also become graphite, with no barrier, in a third such run, and in no other. In those three its own O, and its N except on a nitride, are crowded as its other fragments are. No other solid has a surface of its own, so the model can miss the growth of an oxide that ends a real window. The cycles ended sooner only where they repeated exactly, or were very slow to integrate. Any others are marked as still changing if their deposit varied by over 5% plus 0.005 atoms a nm² in the last 30, unless they swing. A swing's mean can depend on the time steps. Bare foreign adatoms that are under 1e-20 a site name no solid, unless the face also holds islands of them, or bare carbon chains.", "crowding": "A fragment's binding weakens as in DFT's layers of it, or of one with the same two or more atoms other than H, and steeply beyond the densest, which a small cell can make too sharp for a large ligand. Any other, and NH3, is raised by the layer's spreading pressure times its van der Waals footprint, and if it's volatile by at most its binding. Any attraction in DFT's layers is left out, unless single atoms gather into islands. A gas with a calculated vapour pressure counts as volatile above 1e-4 Pa, a sharp switch that can itself start or stop the growth. Only this cycle's own layers lend their curves, so another cycle on this face may crowd the same fragment differently. A molecule that may lie on top of the layer takes almost no room, so one that evaporates slowly can pile up past a layer. A metal complex's saddle is raised as its reactants are, and any other by the mean of its two sides. There are no hydrogen bonds between unlike species, so NH3 and H2O are hindered too much. In 5678 of our rev-vdW-DF2 calculations of a fragment or a saddle in a layer of another, made after this rule was chosen, the mean rise was 0.52 eV, and 0.80 eV by this rule, whose mean error was 0.50 eV (77% of the rises' mean size). 40% of those layers were of O, CO, Cl or F, and 75% on pure metals. A full layer can jam, since a step's products need their whole size in it, which can give a false lack of growth. Growth can be very sensitive to those sizes: making one residue 7% smaller cut one cycle's a hundredfold, and giving fragments that differ only in H their own sizes, in place of one, moved some onsets by over 200 K, in several functionals alike. The model also assumes that H crowds only H, that bare metal atoms crowd only each other, that a co-reactant's own O, N, halogen, Si, B, Al or Zn species crowd only each other (but for O beside a halide or oxide precursor), and that all the rest crowd each other. In DFT's layers those groups do crowd each other. The assumption stands in for a real layer's defects and for reactions on top of it, so the groups' amounts can add up to more than a real face holds. One further run has a single group. Where a layer was calculated in two cells, and its lone fragment binds more strongly in the wider one than in the narrower, that gain is left out, as is any smaller repulsion."}, "checks_against_measurements": ["This model missed our pass mark against published processes (70% of each outcome right, and temperatures within 50 K, better than guessing their median and 75% in order). So did an earlier version, whose cases guided its changes. It ran at its own doses, on flat faces, and is fitted to no case, but wasn't built blind to any. Growth counted, self-limited or not, at any temperature that the paper tried, unless one foreign solid stayed favoured. The figures are rev-vdW-DF2's. Its new cases are too few for a pass. Of 6 processes that grew the metal, it grew it in 3, but all of those are just old cases with one more dose. In 6 that grew an oxide or a nitride, it grew no metal, but nothing else either. For 7 precursors, its temperatures of decomposition were a mean 219 K from the published ones (42% of the absolute temperature; +162 K with its sign), or 120 K (23%; +40 K) if their carbon can become graphite, against 85 K for guessing their median. Many of the published ones are only upper bounds, and one is disputed. On the old cases, which are no test of the changes, it grew the metal in 19 of the 24 that did (RPBE in 4, and rev-vdW-DF2 in 2 if every adsorbate crowds every other), and wrongly in 3 of the 11 that didn't. It was off by 78 K (16%; +58 K) in 18 lowest reported temperatures of growth, against 47 K for guessing, and by 267 K (50%; +255 K) in 8 of decomposition, or 126 K (24%; +37 K) with graphite, against 86 K. Temperatures outside 50 to 650 °C count as those ends, and without graphite 9 of the 15 precursors didn't decompose below 650 °C. Most of the processes that grew the metal burn the ligands of Ru, Rh or Ir, and none confirms the model's growth from a chloride, or of a silicide or an aluminide.", "Against the tabulated enthalpies of 26 whole reactions of 12 precursors (halides, carbonyls and RuO₄), for each molecule of precursor, the mean absolute error was 1.57 eV (47% of the mean size) in rev-vdW-DF2, 1.59 (47%) in r²SCAN+rVV10, 1.94 (57%) in optB88-vdW and 1.76 (52%) in RPBE. Every one was too far uphill in every method, so the methods' spread doesn't show this error. VASP repeated three of them in all but RPBE, and was a further 0.05 to 0.36 eV uphill (2% to 13% of the error). In rev-vdW-DF2, 93 differences between them of over 0.3 eV (5.1 on average) were 15% off, and 95% had the right sign. So rev-vdW-DF2 missed our pass mark (0.5 eV and 15%). For 3 that burn two precursors' ligands, the mean absolute error was 5.53 eV (8.9% of the mean size) in rev-vdW-DF2, 4.46 (7.1%) in r²SCAN+rVV10, 5.67 (9.1%) in optB88-vdW and 4.88 (7.8%) in RPBE. So rev-vdW-DF2 missed our pass mark (the same).", "Against 15 barriers of small molecules on Ru, Rh, Ir and NiAl, derived from measurements (three are those of functionals that match molecular beams, one of them RPBE), the mean absolute error was 0.41 eV (46% of the mean size) in rev-vdW-DF2, 0.50 (55%) in r²SCAN+rVV10, 0.35 (39%) in optB88-vdW and 0.16 (18%) in RPBE. On average rev-vdW-DF2 put the 7 from the gas 0.56 eV (77%) too low, the 5 splittings on the surface 0.29 eV (31%) too low and the 3 recombinations 0.28 eV (22%) too high. In rev-vdW-DF2, 29 differences between them of over 0.2 eV (0.87 on average) were 58% off, and 86% had the right sign. So rev-vdW-DF2 missed our pass mark (0.2 eV and 25%, with differences under 50% off and 85% right in sign). RPBE met it. Trends between faces are barely tested. No measured case had a halogen, a precursor or a large ligand, or was on Mo or a silicide.", "Against 9 binding energies of H, O and small molecules on Ru, Rh and Ir, derived from measurements, the mean absolute error was 0.33 eV (29% of the mean size) in rev-vdW-DF2, 0.49 (43%) in r²SCAN+rVV10, 0.33 (29%) in optB88-vdW and 0.29 (25%) in RPBE. In rev-vdW-DF2, all of them were too strong. RPBE's error is mostly that of NH₃ and two alkanes, which it binds too weakly or not at all. In rev-vdW-DF2, 7 differences between them of over 0.2 eV (0.61 on average) were 25% off, and 100% had the right sign. So rev-vdW-DF2 missed our pass mark (0.2 eV and 25%, with differences under 50% off and 85% right in sign). Trends between faces are barely tested. No measured case had a halogen, a precursor or a large ligand, or was on Mo or a compound."], "this_network": {"fragments": 131, "steps": {"with a saddle": 226, "with no saddle on their lowest proposed path": 1, "with an estimated top": 2}, "layers": 12}, "how_steps_are_given": "Each functional's list is the reaction energy and the barrier (electronic, in eV), and log10 of the rate constant per second at 200, 300 and 400 °C. All are for the bare face, and count from reactants that lie apart, so crowding changes them. A rate is the constant times each reactant's coverage, and a landing's is for one site at its dose's pressure. The bonds and the prefactor are rev-vdW-DF2's, and the prefactor goes with the electronic barrier at 300 °C. The lists of fastest steps rank only scissions, chosen transfers and desorption, and not additions or most other reverse steps, which may be faster.", "cycle": {"simulation": "rev-vdW-DF2's at 250 °C", "outcome": "self-limited growth", "its last cycle's balance for each Ir atom, to two figures, without traces but with side reactions, which an endless supply of gas can make huge": "Ir(MeCp)(cod)(g) + 0.87 H2(g) + 16 O2(g) → Ir(s) + 0.25 cyclo[C(CH2)CHCHCHCH](g) + 12 CO2(g) + 0.11 CO(g) + 0.68 CH4(g) + 8.3 H2O(g)", "doubt": "For its gases to leave at 250 °C, the model's crowding has to weaken their binding: cyclo[C(CH2)CHCHCHCH]'s by at least 1.9 eV. On a real face they may stay, or react in another way.", "route": "One closed route along that cycle's net flows, for one unit of Ir. Others run beside it, so its net reaction needn't be the balance. On balance this route takes up no H2.", "net": {"reaction": "Ir(MeCp)(cod)(g) + 75/4 O2(g) → Ir(s) + 14 CO2(g) + 19/2 H2O(g)", "electronic energy, and free energy at 200, 300 and 400 °C with each gas at 1 bar, in eV": {"rev-vdW-DF2": [-77.97, -79.97, -80.48, -81.0], "r²SCAN+rVV10": [-77.2, -79.2, -79.71, -80.22], "optB88-vdW": [-78.01, -80.01, -80.52, -81.03], "RPBE": [-77.12, -79.12, -79.62, -80.14]}, "agreement": "The functionals agree on the sign at 300 °C, where they differ by up to 0.90 eV, or 1% of its mean size.", "by_other_methods": {"about": "Enthalpy at 298 K, partly from measurement. The gases and the solid's free atoms are in each method, in Gaussians, with rev-vdW-DF2's vibrations. The atoms condense by their elements' measured enthalpies of sublimation (CRC Handbook, 2000), and a compound forms from its elements in rev-vdW-DF2. It has no spin–orbit coupling, whose lowering of a heavy atom would put deposition further downhill. No rate or simulation uses it. Against the tabulated enthalpies of 12 reductions of gaseous halides and oxides by H₂, the mean absolute error was 0.46 eV (20% of the mean size) in ωB97M-V, 0.55 (23%) in ωB97M(2) and 0.35 (15%) in CCSD(T). So ωB97M-V missed our pass mark (0.5 eV and 15%). On the 26 reactions by which the slabs' methods were checked, the mean absolute error was 0.72 eV (21% of the mean size) in ωB97M-V, 0.85 (25%) in ωB97M(2) and 0.32 (9.4%) in CCSD(T). On the 3 that burn ligands, the mean absolute error was 1.68 eV (2.7% of the mean size) in ωB97M-V, 1.68 (2.7%) in ωB97M(2) and 0.32 (2.1%) in CCSD(T) (on the 1 that gave a value). No scored case had Rh or Ir.", "enthalpy_at_25_°C_eV": {"CCSD(T)": -82.17, "ωB97M-V": -80.86, "ωB97M(2)": -80.44}}}, "doses": [{"dose": "Ir(MeCp)(cod)", "sum": "Ir(MeCp)(cod)(g) → Ir(s) + CCH2CH2CCCH2CHC* + CCHCHCC* + 1/3 CHCHC* + 14/3 H2(g)", "steps": [{"step": "Ir(MeCp)(cod)(g) → Ir(MeCp)(cod)*", "rev-vdW-DF2": [-4.37, 0.0, 3.6, 3.6, 3.5], "r²SCAN+rVV10": [-5.07, 0.0, 3.6, 3.6, 3.5], "optB88-vdW": [-4.25, 0.0, 3.6, 3.6, 3.5], "RPBE": [-1.13, 0.0, 3.6, 3.6, 3.5]}, {"step": "Ir(MeCp)(cod)* → Ir(cyclo[CCH2CH2CHCHCH2CH2CH])(MeCp)* + H*", "rev-vdW-DF2": [-1.44, 0.33, 10.6, 11.1, 11.4], "r²SCAN+rVV10": [-1.69, 0.28, 11.2, 11.5, 11.8], "optB88-vdW": [-1.32, 0.44, 9.5, 10.1, 10.6], "RPBE": [-1.44, 0.38, 10.1, 10.6, 11.0], "bonds_at_the_saddle": "C–H 1.40 Å", "log10_prefactor": 14.0}, {"step": "Ir(cyclo[CCH2CH2CHCHCH2CH2CH])(MeCp)* → Ir(MeCp)* + cyclo[CCH2CH2CHCHCH2CH2CH]*", "rev-vdW-DF2": [-0.39, 0.05, 12.3, 12.4, 12.4], "r²SCAN+rVV10": [-0.48, 0.05, 12.3, 12.3, 12.4], "optB88-vdW": [-0.41, 0.05, 12.2, 12.3, 12.4], "RPBE": [-0.9, 0.04, 12.4, 12.5, 12.5], "bonds_at_the_saddle": "Ir–C 2.52 Å", "log10_prefactor": 12.8}, {"step": "cyclo[CCH2CH2CHCHCH2CH2CH]* → cyclo[CCH2CH2CCHCH2CH2CH]* + H*", "rev-vdW-DF2": [-0.38, 0.25, 11.1, 11.4, 11.6], "r²SCAN+rVV10": [-0.35, 0.33, 10.2, 10.7, 11.0], "optB88-vdW": [-0.34, 0.3, 10.6, 11.0, 11.3], "RPBE": [-0.25, 0.38, 9.7, 10.2, 10.6], "bonds_at_the_saddle": "C–H 1.55 Å", "log10_prefactor": 13.6}, {"step": "cyclo[CCH2CH2CCHCH2CH2CH]* → cyclo[CCCH2CH2CCHCH2CH2]* + H*", "rev-vdW-DF2": [-0.88, 0.03, 13.0, 13.1, 13.1], "r²SCAN+rVV10": [-1.05, 0.0, 13.0, 13.1, 13.1], "optB88-vdW": [-0.81, 0.1, 12.6, 12.7, 12.7], "RPBE": [-0.87, 0.04, 13.0, 13.1, 13.1], "bonds_at_the_saddle": "C–H 1.32 Å", "log10_prefactor": 13.3}, {"step": "cyclo[CCCH2CH2CCHCH2CH2]* → cyclo[CCCH2CH2CHCCH2CH]* + H*", "rev-vdW-DF2": [-0.27, 0.73, 6.5, 7.6, 8.5], "r²SCAN+rVV10": [-0.33, 0.73, 6.5, 7.7, 8.5], "optB88-vdW": [-0.19, 0.83, 5.4, 6.8, 7.7], "RPBE": [-0.15, 0.87, 5.1, 6.5, 7.5], "bonds_at_the_saddle": "C–H 1.57 Å", "log10_prefactor": 14.1}, {"step": "cyclo[CCCH2CH2CHCCH2CH]* → CCH2CH2CHCCH2CHC*", "rev-vdW-DF2": [-0.14, 0.92, 3.9, 5.6, 6.7], "r²SCAN+rVV10": [-0.28, 0.89, 4.2, 5.8, 6.9], "optB88-vdW": [-0.09, 0.93, 3.8, 5.4, 6.6], "RPBE": [-0.01, 0.87, 4.4, 6.0, 7.1], "bonds_at_the_saddle": "C–C 1.93 Å", "log10_prefactor": 13.6}, {"step": "CCH2CH2CHCCH2CHC* → CCH2CH2CCCH2CHC* + H*", "rev-vdW-DF2": [-0.63, 0.95, 4.4, 5.9, 7.0], "r²SCAN+rVV10": [-0.73, 0.95, 4.4, 5.9, 7.0], "optB88-vdW": [-0.57, 1.18, 2.0, 4.0, 5.3], "RPBE": [-0.8, 1.49, -1.3, 1.2, 2.9], "bonds_at_the_saddle": "C–H 1.43 Å", "log10_prefactor": 14.3}, {"step": "Ir(MeCp)* → Ir(cyclo[C(CH2)CHCHCHCH])* + H*", "rev-vdW-DF2": [-0.97, 0.59, 7.3, 8.2, 8.8], "r²SCAN+rVV10": [-1.11, 0.53, 7.9, 8.6, 9.2], "optB88-vdW": [-0.8, 0.7, 6.1, 7.2, 7.9], "RPBE": [-0.55, 0.72, 5.9, 7.0, 7.8], "bonds_at_the_saddle": "C–H 1.41 Å", "log10_prefactor": 13.3}, {"step": "Ir(cyclo[C(CH2)CHCHCHCH])* → Ir* + cyclo[C(CH2)CHCHCHCH]*", "rev-vdW-DF2": [0.44, 1.07, 2.3, 4.2, 5.6], "r²SCAN+rVV10": [0.45, 1.15, 1.6, 3.6, 5.0], "optB88-vdW": [0.39, 1.08, 2.2, 4.1, 5.5], "RPBE": [0.45, 1.22, 0.8, 3.0, 4.5], "bonds_at_the_saddle": "Ir–C 2.22 Å", "log10_prefactor": 13.7}, {"step": "cyclo[C(CH2)CHCHCHCH]* → cyclo[C(CH)CHCHCHCH]* + H*", "rev-vdW-DF2": [0.14, 0.82, 5.6, 6.8, 7.7], "r²SCAN+rVV10": [0.05, 0.83, 5.5, 6.7, 7.7], "optB88-vdW": [0.23, 0.95, 4.2, 5.7, 6.8], "RPBE": [0.29, 0.91, 4.6, 6.0, 7.0], "bonds_at_the_saddle": "C–H 1.53 Å", "log10_prefactor": 14.0}, {"step": "cyclo[C(CH)CHCHCHCH]* → cyclo[C(C)CHCHCHCH]* + H*", "rev-vdW-DF2": [-0.51, 0.39, 10.3, 10.8, 11.2], "r²SCAN+rVV10": [-0.62, 0.35, 10.8, 11.2, 11.5], "optB88-vdW": [-0.39, 0.5, 9.1, 9.8, 10.4], "RPBE": [-0.47, 0.35, 10.8, 11.2, 11.5], "bonds_at_the_saddle": "C–H 1.46 Å", "log10_prefactor": 14.3}, {"step": "cyclo[C(C)CHCHCHCH]* → cyclo[C(C)CCHCHCH]* + H*", "rev-vdW-DF2": [-0.04, 0.87, 4.8, 6.3, 7.3], "r²SCAN+rVV10": [-0.24, 0.75, 6.1, 7.4, 8.2], "optB88-vdW": [0.0, 0.93, 4.2, 5.8, 6.9], "RPBE": [-0.03, 0.92, 4.4, 5.9, 7.0], "bonds_at_the_saddle": "C–H 1.42 Å", "log10_prefactor": 14.0}, {"step": "cyclo[C(C)CCHCHCH]* → CCHCHCHCC*", "rev-vdW-DF2": [0.02, 1.22, 1.4, 3.5, 5.0], "r²SCAN+rVV10": [0.06, 1.24, 1.2, 3.3, 4.9], "optB88-vdW": [0.12, 1.37, -0.2, 2.2, 3.9], "RPBE": [0.21, 1.53, -1.9, 0.8, 2.7], "bonds_at_the_saddle": "C–C 2.03 Å", "log10_prefactor": 14.3}, {"step": "CCHCHCHCC* → CCHCHCHC* + C*", "rev-vdW-DF2": [-0.17, 0.95, 4.1, 5.8, 7.1], "r²SCAN+rVV10": [-0.2, 1.05, 3.0, 4.9, 6.3], "optB88-vdW": [-0.22, 0.74, 6.4, 7.7, 8.7], "RPBE": [-0.15, 0.5, 8.9, 9.8, 10.5], "bonds_at_the_saddle": "C–C 2.07 Å", "log10_prefactor": 14.2}, {"step": "CCHCHCHC* → CCHCHCC* + H*", "rev-vdW-DF2": [-0.01, 0.83, 5.9, 7.2, 8.1], "r²SCAN+rVV10": [-0.2, 0.75, 6.8, 7.9, 8.8], "optB88-vdW": [0.1, 0.96, 4.5, 6.0, 7.1], "RPBE": [-0.12, 0.91, 5.0, 6.5, 7.5], "bonds_at_the_saddle": "C–H 1.61 Å", "log10_prefactor": 14.5}, {"step": "C* + H* → CH*", "times": "2/3", "rev-vdW-DF2": [-0.05, 0.89, 3.9, 5.6, 6.7], "r²SCAN+rVV10": [0.08, 0.97, 3.1, 4.9, 6.1], "optB88-vdW": [-0.09, 0.9, 3.8, 5.5, 6.7], "RPBE": [-0.12, 0.87, 4.1, 5.7, 6.9], "bonds_at_the_saddle": "C–H 1.51 Å", "log10_prefactor": 13.4}, {"step": "CH* + C* → CHC*", "times": "1/3", "rev-vdW-DF2": [-0.23, 1.12, 1.4, 3.5, 4.9], "r²SCAN+rVV10": [-0.16, 1.18, 0.8, 3.0, 4.5], "optB88-vdW": [-0.19, 1.12, 1.4, 3.4, 4.9], "RPBE": [-0.15, 1.17, 0.9, 3.0, 4.5], "bonds_at_the_saddle": "C–C 2.28 Å", "log10_prefactor": 13.3}, {"step": "CHC* + CH* → CHCHC*", "times": "1/3", "rev-vdW-DF2": [0.16, 1.56, -3.7, -0.8, 1.3], "r²SCAN+rVV10": [0.22, 1.6, -4.1, -1.1, 1.0], "optB88-vdW": [0.1, 1.53, -3.4, -0.5, 1.5], "RPBE": [0.15, 1.6, -4.1, -1.1, 1.0], "bonds_at_the_saddle": "C–C 2.07 Å", "log10_prefactor": 12.9}, {"step": "2 H* → H2*, with no saddle by assumption", "times": "14/3", "note": "Many starts of H2* fell apart as they relaxed on the learned potential PET-MAD, so the simulation lets it split and rejoin with no saddle, beside any path that has one. DFT didn't test that.", "reaction_energy_eV": {"rev-vdW-DF2": 1.48, "r²SCAN+rVV10": 1.76, "optB88-vdW": 1.35, "RPBE": 1.31}}, {"step": "H2* → H2(g)", "times": "14/3", "rev-vdW-DF2": [0.06, 0.06, 11.6, 11.6, 11.5], "r²SCAN+rVV10": [0.07, 0.07, 11.5, 11.5, 11.4], "optB88-vdW": [0.07, 0.07, 11.4, 11.4, 11.4], "RPBE": [-0.02, 0.0, 12.4, 12.2, 12.1], "log10_prefactor": 12.1}, {"step": "Ir* → Ir(s)", "reaction_energy_eV": {"rev-vdW-DF2": -0.52, "r²SCAN+rVV10": -0.51, "optB88-vdW": -0.49, "RPBE": -0.47}}]}, {"dose": "O2", "sum": "14/3 Ir(s) + CCH2CH2CCCH2CHC* + CCHCHCC* + 1/3 CHCHC* + 75/4 O2(g) → 14/3 IrO* + 14 CO2(g) + 29/6 H2O(g)", "steps": [{"step": "CCH2CH2CCCH2CHC* → CCH2CH2C* + CCH2CHC*", "rev-vdW-DF2": [-0.3, 1.37, -1.0, 1.4, 3.2], "r²SCAN+rVV10": [-0.43, 1.38, -1.2, 1.3, 3.0], "optB88-vdW": [-0.28, 1.46, -2.0, 0.6, 2.4], "RPBE": [0.0, 1.69, -4.4, -1.4, 0.7], "bonds_at_the_saddle": "C–C 1.83 Å", "log10_prefactor": 13.4}, {"step": "CCHCHCC* → CCHCHC* + C*", "rev-vdW-DF2": [-0.04, 1.28, 0.4, 2.7, 4.4], "r²SCAN+rVV10": [-0.12, 1.35, -0.3, 2.1, 3.8], "optB88-vdW": [-0.05, 1.14, 1.9, 4.0, 5.4], "RPBE": [-0.05, 1.12, 2.1, 4.1, 5.5], "bonds_at_the_saddle": "C–C 2.39 Å", "log10_prefactor": 14.0}, {"step": "CCH2CH2C* → CCH2CHC* + H*", "rev-vdW-DF2": [-0.06, 0.94, 4.4, 6.0, 7.0], "r²SCAN+rVV10": [-0.15, 0.89, 4.9, 6.4, 7.4], "optB88-vdW": [0.01, 1.06, 3.1, 4.9, 6.1], "RPBE": [-0.04, 1.08, 2.9, 4.7, 6.0], "bonds_at_the_saddle": "C–H 1.42 Å", "log10_prefactor": 14.2}, {"step": "CCH2CHC* → CCHCHC* + H*", "times": "2", "rev-vdW-DF2": [-0.28, 0.95, 4.3, 5.8, 6.9], "r²SCAN+rVV10": [-0.36, 0.94, 4.4, 5.9, 7.0], "optB88-vdW": [-0.15, 1.11, 2.6, 4.4, 5.7], "RPBE": [-0.19, 1.2, 1.7, 3.6, 5.0], "bonds_at_the_saddle": "C–H 1.52 Å", "log10_prefactor": 14.2}, {"step": "CHCHC* → CHC* + CH*", "times": "1/3", "rev-vdW-DF2": [-0.16, 1.4, -1.1, 1.4, 3.2], "r²SCAN+rVV10": [-0.22, 1.37, -0.8, 1.6, 3.4], "optB88-vdW": [-0.1, 1.43, -1.5, 1.1, 2.9], "RPBE": [-0.15, 1.45, -1.6, 1.0, 2.8], "bonds_at_the_saddle": "C–C 2.07 Å", "log10_prefactor": 13.7}, {"step": "O2(g) → O2*", "times": "75/4", "rev-vdW-DF2": [-2.56, 0.0, 5.2, 5.1, 5.1], "r²SCAN+rVV10": [-2.52, 0.0, 5.2, 5.1, 5.1], "optB88-vdW": [-2.58, 0.0, 5.2, 5.1, 5.1], "RPBE": [-1.97, 0.0, 5.2, 5.1, 5.1]}, {"step": "O2* → 2 O*", "times": "75/4", "rev-vdW-DF2": [-2.69, 0.01, 13.0, 13.0, 13.0], "r²SCAN+rVV10": [-2.9, 0.04, 12.7, 12.8, 12.8], "optB88-vdW": [-2.71, 0.0, 13.0, 13.1, 13.1], "RPBE": [-2.59, 0.0, 13.0, 13.1, 13.1], "bonds_at_the_saddle": "O–O 1.54 Å", "log10_prefactor": 13.1}, {"step": "CH* → C* + H*", "times": "1/3", "rev-vdW-DF2": [0.05, 0.94, 4.4, 6.0, 7.1], "r²SCAN+rVV10": [-0.08, 0.89, 4.9, 6.4, 7.4], "optB88-vdW": [0.09, 0.99, 3.9, 5.5, 6.7], "RPBE": [0.12, 0.99, 3.9, 5.5, 6.7], "bonds_at_the_saddle": "C–H 1.51 Å", "log10_prefactor": 14.2}, {"step": "CCHCHC* + O* → CCHCH(C)O*", "times": "3", "rev-vdW-DF2": [1.03, 1.47, -2.9, -0.2, 1.7], "r²SCAN+rVV10": [1.0, 1.54, -3.6, -0.8, 1.2], "optB88-vdW": [1.09, 1.49, -3.1, -0.3, 1.6], "RPBE": [1.36, 1.79, -6.3, -3.0, -0.6], "bonds_at_the_saddle": "C–O 1.99 Å", "log10_prefactor": 12.8}, {"step": "CCHCH(C)O* → CCHO* + CHC*", "times": "3", "rev-vdW-DF2": [-0.99, 0.63, 7.7, 8.8, 9.6], "r²SCAN+rVV10": [-1.05, 0.74, 6.6, 7.9, 8.8], "optB88-vdW": [-0.97, 0.64, 7.6, 8.7, 9.5], "RPBE": [-1.13, 0.59, 8.1, 9.1, 9.9], "bonds_at_the_saddle": "C–C 2.00 Å", "log10_prefactor": 14.3}, {"step": "CCHO* → CCO* + H*", "times": "3", "rev-vdW-DF2": [-0.2, 0.73, 7.5, 8.7, 9.5], "r²SCAN+rVV10": [-0.25, 0.78, 7.0, 8.2, 9.1], "optB88-vdW": [-0.16, 0.76, 7.2, 8.4, 9.3], "RPBE": [-0.36, 0.59, 9.1, 9.9, 10.6], "bonds_at_the_saddle": "C–H 1.58 Å", "log10_prefactor": 15.1}, {"step": "CHC* → C2* + H*", "times": "10/3", "rev-vdW-DF2": [0.2, 1.07, 3.0, 4.9, 6.1], "r²SCAN+rVV10": [0.09, 1.04, 3.3, 5.1, 6.3], "optB88-vdW": [0.26, 1.13, 2.4, 4.3, 5.7], "RPBE": [0.26, 1.14, 2.4, 4.3, 5.6], "bonds_at_the_saddle": "C–H 1.53 Å", "log10_prefactor": 14.3}, {"step": "CCO* → CO* + C*", "times": "19/3", "rev-vdW-DF2": [-1.06, 0.35, 9.6, 10.2, 10.7], "r²SCAN+rVV10": [-1.23, 0.32, 9.9, 10.5, 10.9], "optB88-vdW": [-1.14, 0.31, 10.0, 10.6, 11.0], "RPBE": [-1.28, 0.14, 11.8, 12.0, 12.2], "bonds_at_the_saddle": "C–C 1.76 Å", "log10_prefactor": 13.3}, {"step": "C2* + O* → CCO*", "times": "10/3", "rev-vdW-DF2": [0.37, 2.06, -8.7, -4.8, -2.2], "r²SCAN+rVV10": [0.51, 2.23, -10.6, -6.4, -3.5], "optB88-vdW": [0.33, 2.04, -8.5, -4.7, -2.0], "RPBE": [0.2, 2.02, -8.3, -4.5, -1.9], "bonds_at_the_saddle": "C–O 2.04 Å", "log10_prefactor": 13.2}, {"step": "C* + O* → CO*", "times": "23/3", "rev-vdW-DF2": [-0.77, 1.3, -0.9, 1.5, 3.2], "r²SCAN+rVV10": [-0.7, 1.4, -1.9, 0.7, 2.5], "optB88-vdW": [-0.83, 1.34, -1.3, 1.1, 2.9], "RPBE": [-1.08, 1.45, -2.5, 0.2, 2.1], "bonds_at_the_saddle": "C–O 1.97 Å", "log10_prefactor": 13.0}, {"step": "CO* + O* → CO2*", "times": "14", "rev-vdW-DF2": [1.27, 1.66, -5.4, -2.3, -0.1], "r²SCAN+rVV10": [1.4, 1.81, -7.0, -3.6, -1.3], "optB88-vdW": [1.28, 1.67, -5.5, -2.4, -0.2], "RPBE": [1.3, 1.84, -7.3, -3.9, -1.5], "bonds_at_the_saddle": "C–O 1.68 Å", "log10_prefactor": 12.3}, {"step": "CO2* → CO2(g)", "times": "14", "rev-vdW-DF2": [0.62, 0.62, 9.2, 10.3, 11.0], "r²SCAN+rVV10": [0.79, 0.79, 7.4, 8.8, 9.7], "optB88-vdW": [0.61, 0.61, 9.3, 10.3, 11.1], "RPBE": [0.07, 0.07, 13.0, 13.1, 13.1], "log10_prefactor": 15.7}, {"step": "H* + O* → OH*", "times": "29/3", "rev-vdW-DF2": [0.29, 1.23, 0.3, 2.6, 4.1], "r²SCAN+rVV10": [0.32, 1.3, -0.4, 2.0, 3.6], "optB88-vdW": [0.26, 1.27, 0.0, 2.3, 3.9], "RPBE": [0.27, 1.34, -0.8, 1.7, 3.4], "bonds_at_the_saddle": "O–H 1.39 Å", "log10_prefactor": 13.4}, {"step": "2 OH* → H2O* + O*", "times": "29/6", "rev-vdW-DF2": [0.44, 0.77, 5.8, 7.1, 7.9], "r²SCAN+rVV10": [0.52, 0.92, 4.2, 5.7, 6.8], "optB88-vdW": [0.45, 0.79, 5.6, 6.9, 7.8], "RPBE": [0.38, 0.66, 7.0, 8.0, 8.7], "bonds_at_the_saddle": "O–H 1.16 Å, H–O 1.27 Å", "log10_prefactor": 13.8}, {"step": "H2O* → H2O(g)", "times": "29/6", "rev-vdW-DF2": [0.72, 0.72, 7.8, 9.0, 9.7], "r²SCAN+rVV10": [0.9, 0.9, 5.9, 7.4, 8.4], "optB88-vdW": [0.71, 0.71, 8.0, 9.1, 9.8], "RPBE": [0.29, 0.29, 12.4, 12.8, 13.0], "log10_prefactor": 15.3}, {"step": "Ir(s) + O* → IrO*, as at a kink, with no saddle by assumption", "times": "14/3", "reaction_energy_eV": {"rev-vdW-DF2": 0.42, "r²SCAN+rVV10": 0.43, "optB88-vdW": 0.41, "RPBE": 0.21}}]}, {"dose": "H2", "sum": "14/3 IrO* + 14/3 H2(g) → 14/3 Ir(s) + 14/3 H2O(g)", "steps": [{"step": "H2(g) → H2*", "times": "14/3", "rev-vdW-DF2": [-0.06, 0.0, 5.8, 5.7, 5.7], "r²SCAN+rVV10": [-0.07, 0.0, 5.8, 5.7, 5.7], "optB88-vdW": [-0.07, 0.0, 5.8, 5.7, 5.7], "RPBE": [0.02, 0.02, 5.8, 5.7, 5.7]}, {"step": "H2* → 2 H*, with no saddle by assumption", "times": "14/3", "note": "Many starts of H2* fell apart as they relaxed on the learned potential PET-MAD, so the simulation lets it split and rejoin with no saddle, beside any path that has one. DFT didn't test that.", "reaction_energy_eV": {"rev-vdW-DF2": -1.48, "r²SCAN+rVV10": -1.76, "optB88-vdW": -1.35, "RPBE": -1.31}}, {"step": "IrO* → Ir(s) + O*, as at a kink, with no saddle by assumption", "times": "14/3", "reaction_energy_eV": {"rev-vdW-DF2": -0.42, "r²SCAN+rVV10": -0.43, "optB88-vdW": -0.41, "RPBE": -0.21}}, {"step": "H* + O* → OH*", "times": "28/3", "values": "as above"}, {"step": "2 OH* → H2O* + O*", "times": "14/3", "values": "as above"}, {"step": "H2O* → H2O(g)", "times": "14/3", "values": "as above"}]}]}, "competing_reactions": {"fastest_steps_of_each_reactant_and_ligand": {"Ir(MeCp)(cod)*": [{"step": "Ir(MeCp)(cod)* → Ir(cyclo[CCH2CH2CHCHCH2CH2CH])(MeCp)* + H*", "values": "as above"}, {"step": "Ir(MeCp)(cod)* → Ir(cod)* + (MeCp)*", "rev-vdW-DF2": [-1.59, 0.29, 10.1, 10.6, 11.0], "r²SCAN+rVV10": [-1.69, 0.26, 10.5, 10.9, 11.2], "optB88-vdW": [-1.6, 0.37, 9.3, 9.9, 10.4], "RPBE": [-2.12, 0.3, 10.1, 10.6, 10.9], "bonds_at_the_saddle": "Ir–C 2.56 Å", "log10_prefactor": 13.2}, {"step": "Ir(MeCp)(cod)* → Ir(cyclo[C(CH2)CHCHCHCH])(cod)* + H*", "rev-vdW-DF2": [-1.01, 0.5, 8.8, 9.5, 10.0], "r²SCAN+rVV10": [-1.21, 0.44, 9.3, 9.9, 10.4], "optB88-vdW": [-0.88, 0.66, 7.0, 8.0, 8.7], "RPBE": [-0.77, 0.62, 7.5, 8.4, 9.1], "bonds_at_the_saddle": "C–H 1.44 Å", "log10_prefactor": 13.8}, {"step": "Ir(MeCp)(cod)* → Ir(MeCp)(cod)(g)", "rev-vdW-DF2": [4.37, 4.37, -27.1, -18.9, -13.2], "r²SCAN+rVV10": [5.07, 5.07, -34.6, -25.1, -18.4], "optB88-vdW": [4.25, 4.25, -25.8, -17.8, -12.2], "RPBE": [1.13, 1.13, 7.4, 9.6, 11.1], "log10_prefactor": 19.5}], "O2*": [{"step": "O2* → 2 O*", "values": "as above"}, {"step": "O2* → O2(g)", "rev-vdW-DF2": [2.56, 2.56, -10.3, -5.6, -2.4], "r²SCAN+rVV10": [2.52, 2.52, -9.8, -5.3, -2.1], "optB88-vdW": [2.58, 2.58, -10.4, -5.7, -2.5], "RPBE": [1.97, 1.97, -4.0, -0.4, 2.0], "log10_prefactor": 16.9}], "H2*": [{"step": "H2* → H2(g)", "values": "as above"}, {"step": "H2* → 2 H*", "rev-vdW-DF2": [-1.48, 0.1, 10.3, 10.5, 10.6], "r²SCAN+rVV10": [-1.76, 0.04, 11.0, 11.0, 11.1], "optB88-vdW": [-1.35, 0.12, 10.1, 10.3, 10.5], "RPBE": [-1.31, 0.23, 9.0, 9.4, 9.6], "bonds_at_the_saddle": "H–H 0.77 Å", "log10_prefactor": 11.4}], "(MeCp)*": [{"step": "(MeCp)* → cyclo[C(CH2)CHCHCHCH]* + H*", "rev-vdW-DF2": [-0.5, 0.65, 7.9, 8.9, 9.7], "r²SCAN+rVV10": [-0.65, 0.67, 7.7, 8.7, 9.5], "optB88-vdW": [-0.44, 0.6, 8.5, 9.4, 10.1], "RPBE": [-0.28, 0.65, 7.9, 8.9, 9.6], "bonds_at_the_saddle": "C–H 2.47 Å", "log10_prefactor": 14.6}, {"step": "(MeCp)* + O* → cyclo[C(CH2)CHCHCHCH]* + OH*", "rev-vdW-DF2": [-0.21, 1.42, -0.9, 1.4, 3.1], "r²SCAN+rVV10": [-0.33, 1.45, -1.3, 1.2, 2.9], "optB88-vdW": [-0.17, 1.48, -1.6, 0.9, 2.7], "RPBE": [-0.01, 1.72, -4.1, -1.2, 0.9], "bonds_at_the_saddle": "C–H 1.36 Å, H–O 1.35 Å", "log10_prefactor": 13.9}], "cod*": [{"step": "cod* → cyclo[CCH2CH2CHCHCH2CH2CH]* + H*", "rev-vdW-DF2": [-0.42, 0.41, 9.7, 10.2, 10.5], "r²SCAN+rVV10": [-0.59, 0.38, 10.0, 10.5, 10.8], "optB88-vdW": [-0.26, 0.58, 7.8, 8.7, 9.2], "RPBE": [-0.3, 0.65, 7.2, 8.1, 8.8], "bonds_at_the_saddle": "C–H 1.49 Å", "log10_prefactor": 13.8}, {"step": "cod* + O* → cyclo[CCH2CH2CHCHCH2CH2CH]* + OH*", "rev-vdW-DF2": [-0.13, 1.58, -2.3, 0.4, 2.3], "r²SCAN+rVV10": [-0.27, 1.7, -3.6, -0.7, 1.4], "optB88-vdW": [0.0, 1.62, -2.7, 0.1, 2.1], "RPBE": [-0.03, 1.55, -2.0, 0.7, 2.6], "bonds_at_the_saddle": "C–H 1.41 Å, H–O 1.17 Å", "log10_prefactor": 14.3}, {"step": "cod* → cod(g)", "rev-vdW-DF2": [3.26, 3.26, -15.5, -9.5, -5.4], "r²SCAN+rVV10": [3.78, 3.78, -21.0, -14.1, -9.3], "optB88-vdW": [3.17, 3.17, -14.5, -8.7, -4.7], "RPBE": [1.5, 1.5, 3.3, 5.9, 7.8], "log10_prefactor": 19.1}]}, "the_precursor_alone": {"about": "One dose and purge of the precursor on the clean face at 400 °C, in rev-vdW-DF2's simulation.", "gases_given_off_less_taken_up_per_nm2": {"H2(g)": 8.5, "Ir(MeCp)(cod)(g)": -1.4, "C2H2(g)": 0.096}, "left_on_each_nm2": {"CCHCHCC*": 3.0, "CHCHC*": 1.1, "CCH2CH2CCCH2CHC*": 0.075}, "one_of_its_routes": "Ir(MeCp)(cod)(g) → Ir(s) + 5/2 CCHCHCC* + 1/2 CHCHC* + 13/2 H2(g)", "steps": [{"step": "Ir(MeCp)(cod)(g) → Ir(MeCp)(cod)*", "values": "as above"}, {"step": "Ir(MeCp)(cod)* → Ir(cyclo[CCH2CH2CHCHCH2CH2CH])(MeCp)* + H*", "values": "as above"}, {"step": "Ir(cyclo[CCH2CH2CHCHCH2CH2CH])(MeCp)* → Ir(MeCp)* + cyclo[CCH2CH2CHCHCH2CH2CH]*", "values": "as above"}, {"step": "cyclo[CCH2CH2CHCHCH2CH2CH]* → cyclo[CCH2CH2CCHCH2CH2CH]* + H*", "values": "as above"}, {"step": "cyclo[CCH2CH2CCHCH2CH2CH]* → cyclo[CCCH2CH2CCHCH2CH2]* + H*", "values": "as above"}, {"step": "cyclo[CCCH2CH2CCHCH2CH2]* → cyclo[CCCH2CH2CHCCH2CH]* + H*", "values": "as above"}, {"step": "cyclo[CCCH2CH2CHCCH2CH]* → CCH2CH2CHCCH2CHC*", "values": "as above"}, {"step": "CCH2CH2CHCCH2CHC* → CCH2CH2CCCH2CHC* + H*", "values": "as above"}, {"step": "CCH2CH2CCCH2CHC* → CCH2CH2C* + CCH2CHC*", "values": "as above"}, {"step": "Ir(MeCp)* → Ir(cyclo[C(CH2)CHCHCHCH])* + H*", "values": "as above"}, {"step": "Ir(cyclo[C(CH2)CHCHCHCH])* → Ir* + cyclo[C(CH2)CHCHCHCH]*", "values": "as above"}, {"step": "cyclo[C(CH2)CHCHCHCH]* → cyclo[C(CH)CHCHCHCH]* + H*", "values": "as above"}, {"step": "cyclo[C(CH)CHCHCHCH]* → cyclo[C(C)CHCHCHCH]* + H*", "values": "as above"}, {"step": "cyclo[C(C)CHCHCHCH]* → cyclo[C(C)CCHCHCH]* + H*", "values": "as above"}, {"step": "cyclo[C(C)CCHCHCH]* → CCHCHCHCC*", "values": "as above"}, {"step": "CCHCHCHCC* → CCHCHCHC* + C*", "values": "as above"}, {"step": "CCHCHCHC* → CCHCHCC* + H*", "values": "as above"}, {"step": "CCH2CH2C* → CCH2CHC* + H*", "values": "as above"}, {"step": "CCH2CHC* → CCHCHC* + H*", "times": "2", "values": "as above"}, {"step": "CCHCHC* → CHCHC* + C*", "times": "1/2", "rev-vdW-DF2": [-0.35, 1.17, 1.0, 3.1, 4.6], "r²SCAN+rVV10": [-0.51, 1.11, 1.6, 3.6, 5.0], "optB88-vdW": [-0.35, 1.21, 0.6, 2.8, 4.3], "RPBE": [-0.3, 1.25, 0.2, 2.4, 4.0], "bonds_at_the_saddle": "C–C 1.73 Å", "log10_prefactor": 13.4}, {"step": "CCHCHC* + C* → CCHCHCC*", "times": "3/2", "rev-vdW-DF2": [0.04, 1.32, -0.5, 1.9, 3.7], "r²SCAN+rVV10": [0.12, 1.47, -2.1, 0.6, 2.5], "optB88-vdW": [0.05, 1.19, 0.8, 3.0, 4.6], "RPBE": [0.05, 1.17, 1.1, 3.3, 4.8], "bonds_at_the_saddle": "C–C 2.39 Å", "log10_prefactor": 13.5}, {"step": "2 H* → H2*, with no saddle by assumption", "times": "13/2", "values": "as above"}, {"step": "H2* → H2(g)", "times": "13/2", "values": "as above"}, {"step": "Ir* → Ir(s)", "values": "as above"}]}, "by_thermodynamics": {"about": "Each reactant's most favourable overall reaction by itself or with the film, whatever its rate, among the calculated solids and this network's gases, by rev-vdW-DF2's free energy at 300 °C.", "Ir(MeCp)(cod)": {"reaction": "Ir(MeCp)(cod)(g) → Ir(s) + 37/4 C(s) + 19/4 CH4(g)", "electronic energy, and free energy at 200, 300 and 400 °C with each gas at 1 bar, in eV": {"rev-vdW-DF2": [-5.68, -8.34, -8.84, -9.31], "r²SCAN+rVV10": [-5.86, -8.53, -9.02, -9.5], "optB88-vdW": [-5.87, -8.53, -9.03, -9.5], "RPBE": [-5.0, -7.67, -8.16, -8.64]}, "agreement": "The functionals agree on the sign at 300 °C, where they differ by up to 0.87 eV, or 10% of its mean size."}, "O2": {"reaction": "Ir(s) + O2(g) → IrO2(s)", "electronic energy, and free energy at 200, 300 and 400 °C with each gas at 1 bar, in eV": {"rev-vdW-DF2": [-2.81, -1.81, -1.61, -1.41], "r²SCAN+rVV10": [-2.98, -1.98, -1.78, -1.58], "optB88-vdW": [-3.06, -2.06, -1.87, -1.67], "RPBE": [-1.8, -0.8, -0.61, -0.41]}, "agreement": "The functionals agree on the sign at 300 °C, where they differ by up to 1.26 eV, or 86% of its mean size."}, "H2": "none"}, "decomposition_in_the_gas": {"method": "Single points in Gaussian bases in our DFT code, on PBE0-D3(BJ) structures, for the single steps that a search with the learned potential OrbMol-v2 found likeliest. Saddles have transition-state theory's rates, and bonds that break without one a ceiling, from rejoining at every collision. The rates are for 10 Pa of the vapour in 100 Pa of N2, and are forward ones alone, so less is lost where the products rejoin. Surfaces, chains and routes of several steps aren't counted, and can be far faster. Against 5 measured rates of silanes' and aluminium alkyls' eliminations at high pressure, the rates were off by a mean factor of 18.1 in ωB97M-V, 19.8 in PBE0-D3(BJ) and 86.0 in r²SCAN-D4. As free-energy barriers, in ωB97M-V, 8 differences between them of over 0.2 eV (0.68 on average) were 29% off, and 100% had the right sign. So ωB97M-V missed our pass mark (tenfold, with differences under 50% off and 85% right in sign). No transition metal's rate was checked, nor the slowing at low pressure. These rates aren't in the simulation.", "Ir(MeCp)(cod)": {"fastest_at_400_°C": "Ir(MeCp)(cod) → Ir(cyclo[CH2CH2CHCHCH2CHCHCH])(MeCp) + H", "doubts": ["A cyclic diene can pass its hydrogens to the metal and on to another ligand, or lose them as H2, in several steps, which the total lacks."], "log10 of a ceiling on the calculated channels' forward rate per second at 200, 300 and 400 °C": {"ωB97M-V": [-23.8, -17.2, -12.4], "PBE0-D3(BJ)": [-21.4, -15.3, -10.9], "r²SCAN-D4": [-20.0, -14.2, -10.0], "ωB97M(2)": [-23.6, -16.8, -12.2]}}, "O2": {"fastest_at_400_°C": "O2 → 2 O", "log10 of a ceiling on the calculated channels' forward rate per second at 200, 300 and 400 °C": {"ωB97M-V": [-48.3, -38.7, -32.0], "PBE0-D3(BJ)": [-49.1, -39.4, -32.5], "r²SCAN-D4": [-51.4, -41.2, -34.1], "ωB97M(2)": [-47.9, -38.4, -31.7], "CCSD(T)": [-45.8, -36.6, -30.2]}}, "H2": {"fastest_at_400_°C": "H2 → 2 H", "log10 of a ceiling on the calculated channels' forward rate per second at 200, 300 and 400 °C": {"ωB97M-V": [-39.8, -31.6, -25.8], "PBE0-D3(BJ)": [-38.0, -30.1, -24.5], "r²SCAN-D4": [-39.4, -31.3, -25.6], "ωB97M(2)": [-39.8, -31.6, -25.8], "CCSD(T)": [-40.2, -31.9, -26.1]}}}}, "simulated_growth": {"about": "Simulated every 25 °C. Growth is the metal's atoms a nm² in the last cycle, and counts from 0.15. It's unlimited, as in chemical vapour deposition, if it's over 30 or if a dose of the precursor by itself still deposits over a quarter as much after 200 to 1,900 s of it, on the shared steps, which lack any traps or routes that this cycle's add. That deposit may then still be changing, by tenfold or more. What one reactant deposits otherwise is named at about that share, and etching is a net loss of the metal. Such rates assume an endless supply of gas. Self-limited growth needn't be saturated, since the cycle may clear the residues that stop a reactant by itself. A window is where growth is self-limited, the metal's share of the deposit is within 9 at.% of the film's, the precursor doesn't go on depositing with its residues, and no foreign solid is named. One is named only if it's favoured at the end of every dose (in unlimited growth, of the precursor's), among the elements and the incomplete set of compounds, nearly all binary, that were calculated. The face also has to hold over one atom a nm² of each of its foreign elements, even if only in whole ligands, so a solid may be favoured within a window too. Of several, the one that gains most for each of its atoms is named, though another may be more stable. Where the cycles swing, and no solid passes that test in all of them, one that passes it in over half of them is named. All four functionals put every checked deposition from a halide, a carbonyl or RuO4 too far uphill, by about half of its enthalpy's mean size, so a lack of growth, or etching, may be false even where they agree.", "doubt": "In the model all sites are alike, and each fragment and top has the best place that was found, so on this face every site can act as the step's edge, and the terraces have no paths of their own. As the precursor lands, a ligand already lets go of much of its hold on the metal, so its binding includes that, and its first barriers aren't those of the whole molecule. Whether a search finds such a form is partly chance, and can make similar precursors' binding differ by over 2 eV. The precursor's carbon has no sink in the model's main runs, so any that stays shuts the face, and limits the growth by assumption. A lack of deposition by the precursor alone, or a window's upper end, is therefore no sign that it's stable. In the other limit, if its carbon can also become graphite with no barrier, which may be too easy, the precursor alone first goes on depositing at 375 °C in rev-vdW-DF2. Only bare C atoms and chains become graphite, so any other fragments can jam the face, and delay that by over 100 K. IrO2 or IrO3 leaves as fast as its vapour pressure in the model allows at 325 to 650 °C in rev-vdW-DF2; 500 to 650 °C in r²SCAN+rVV10; 325 to 650 °C in optB88-vdW. That rate is an upper bound, and the pressure can be several powers of ten off, so any etching, onset or end of growth there is unsure. Up to 400 °C the film is etched as IrO3 in only some functionals (375 to 400 °C in rev-vdW-DF2; 400 °C in optB88-vdW; 100 to 400 °C in RPBE), so that may be their error. At 100 °C that gas's vapour pressure is about 1e-16 Pa in rev-vdW-DF2, 1e-25 Pa in r²SCAN+rVV10, 1e-17 Pa in optB88-vdW and 1e3 Pa in RPBE. Whether rev-vdW-DF2 has a window rests on which adsorbates are assumed to crowd each other.", "rev-vdW-DF2": {"outcomes": {"50 to 125 °C": "no growth of Ir, with solid C favoured", "150 to 350 °C": "self-limited growth", "375 to 650 °C": "etching"}, "°C": [100, 150, 200, 250, 300, 350, 400], "Ir in a cycle": [0, 0.18, 1.9, 1.7, 1.5, 0.99, -5.4], "Ir from the precursor alone, with no sink for its carbon": [0, 0, 0, 0, 0, 0, 0], "Ir from the precursor alone, if its residues can form solids, and its carbon graphite, with no barrier": [0, 0, 0, 0, 0.0077, 0, 2.0], "still_changing_in_the_last_cycle": "125 to 150 °C", "earlier_cycles_that_did_grow_where_the_last_doesn't,_if_ten_or_more": {"125 °C": 19}, "C left in broken ligands by its first dose": [20, 23, 22, 21, 20, 20, 19], "at_125_°C_where_the_cycles_give_no_growth": {"left_on_each_nm2": {"H*": 5.5, "CHCHC*": 2.0, "CCHCHCC*": 1.2, "Ir(cyclo[CCH2CH2CHCHCH2CH2CH])*": 0.79}, "most_limiting_step": "CCH2CH2CCCH2CHC* → CCH2CH2C* + CCH2CHC*, in the dose and purge of O2. Its barrier on the bare face is 1.37 eV. Made ten times faster both ways, it raises the growth a few cycles later from 0.00089 to 0.11, the most of 34 tried that pile up no residue. Over the last 20 of 200 more cycles the mean growth is 0.044 with that haste, and 0.00035 without."}}, "r²SCAN+rVV10": {"outcomes": {"50 to 175 °C": "no growth of Ir, with solid C favoured", "200 to 550 °C": "self-limited growth", "575 to 650 °C": "etching"}, "°C": [100, 150, 200, 250, 300, 350, 400], "Ir in a cycle": [0, 0, 1.1, 1.6, 1.7, 1.5, 1.4], "Ir from the precursor alone, with no sink for its carbon": [0.0082, 0, 0, 0, 0, 0, 0], "Ir from the precursor alone, if its residues can form solids, and its carbon graphite, with no barrier": [0.0092, 0, 0, 0, 0, 0.0057, 1.8], "earlier_cycles_that_did_grow_where_the_last_doesn't,_if_ten_or_more": {"175 °C": 21}, "C left in broken ligands by its first dose": [19, 22, 22, 22, 21, 20, 19], "at_175_°C_where_the_cycles_give_no_growth": {"left_on_each_nm2": {"H*": 5.5, "CCHCHCC*": 2.2, "CHCHC*": 2.0, "Ir(cyclo[CCH2CH2CHCHCH2CH2CH])*": 0.14}, "most_limiting_step": "The face is still slowly filling with C, of which the doses remove less than they bring."}}, "optB88-vdW": {"outcomes": {"50 to 125 °C": "no growth of Ir, with solid C favoured", "150 to 375 °C": "self-limited growth", "400 to 650 °C": "etching"}, "°C": [100, 150, 200, 250, 300, 350, 400], "Ir in a cycle": [0, 0.25, 0.64, 1.9, 1.7, 1.4, -0.69], "Ir from the precursor alone, with no sink for its carbon": [0, 0, 0, 0.0076, 0, 0, 0], "Ir from the precursor alone, if its residues can form solids, and its carbon graphite, with no barrier": [0, 0, 0, 0.0082, 0, 0, 2.0], "still_changing_in_the_last_cycle": "175 °C", "earlier_cycles_that_did_grow_where_the_last_doesn't,_if_ten_or_more": {"75 °C": 16, "100 °C": 15, "125 °C": 11}, "C left in broken ligands by its first dose": [20, 23, 22, 22, 21, 20, 20], "at_125_°C_where_the_cycles_give_no_growth": {"left_on_each_nm2": {"H*": 5.4, "CCH2CH2CCCH2CHC*": 3.2, "O*": 0.39}, "most_limiting_step": "CCH2CH2CCCH2CHC* → CCH2CH2C* + CCH2CHC*, in the dose and purge of H2. Its barrier on the bare face is 1.46 eV. Made ten times faster both ways, it raises the growth a few cycles later from 0.0016 to 0.043, the most of 35 tried that pile up no residue. Over the last 20 of 200 more cycles the mean growth is 0.088 with that haste, and 0.0017 without."}}, "RPBE": {"outcomes": {"50 to 75 °C": "no growth of Ir", "100 to 650 °C": "etching"}, "°C": [100, 150, 200, 250, 300, 350, 400], "Ir in a cycle": [-0.82, -1.9, -7.8, -440, -4600, -12000, -23000], "Ir from the precursor alone, with no sink for its carbon": [0.0059, 0, 0, 0, 0, 0, 0], "Ir from the precursor alone, if its residues can form solids, and its carbon graphite, with no barrier": [0.0059, 0, 0.0063, 0.12, 1.1, 5.1, 33], "C left in broken ligands by its first dose": [14, 13, 13, 12, 12, 10, 8.1], "at_75_°C_where_the_cycles_give_no_growth": {"left_on_each_nm2": {"O2*": 8.8, "H*": 5.5, "Ir(cyclo[C(CH2)CHCHCHCH])*": 1.0, "Ir(cyclo[CCH2CH2CHCHCH2CH2CH])*": 0.61}}}, "rev-vdW-DF2, if every adsorbate crowds every other": {"50 to 75 °C": "no growth of Ir, with solid IrO2 favoured", "100 to 275 °C": "no growth of Ir, with solid C favoured", "300 to 350 °C": "self-limited growth, with solid C favoured", "375 °C": "etching, with solid C favoured", "400 to 650 °C": "etching"}}, "one_simulated_cycle": {"about": "Cycle 3 of rev-vdW-DF2's simulation at 250 °C, on each nm². Only the largest amounts are given.", "doses": [{"dose": "Ir(MeCp)(cod)", "gases_given_off_less_taken_up": {"H2(g)": 7.1, "Ir(MeCp)(cod)(g)": -1.7, "cyclo[C(CH2)CHCHCHCH](g)": 0.42, "CO(g)": 0.045}, "left_after_its_purge": {"CCHCHCC*": 1.7, "CCH2CH2CCCH2CHC*": 0.91, "H*": 0.45, "Ir(cyclo[CCH2CH2CHCHCH2CH2CH])*": 0.42, "CHCHC*": 0.29, "CCHCHC*": 0.21}}, {"dose": "O2", "gases_given_off_less_taken_up": {"O2(g)": -27, "CO2(g)": 20, "H2O(g)": 7.8, "H2(g)": 0.15, "CO(g)": 0.14}, "left_after_its_purge": {"IrO*": 4.5, "IrO2*": 0.7, "C2*": 0.56, "O*": 0.25}}, {"dose": "H2", "gases_given_off_less_taken_up": {"H2(g)": -8.7, "H2O(g)": 6.1, "CH4(g)": 1.1}, "left_after_its_purge": {"H*": 0.58}}]}, "simulated_window_up_to_400_°C": {"rev-vdW-DF2": "150 to 350 °C", "r²SCAN+rVV10": "200 to 400 °C", "optB88-vdW": "150 to 375 °C", "RPBE": "none", "agreement": "The functionals disagree on whether there is one.", "rev-vdW-DF2, if every adsorbate crowds every other": "none", "what the precursor's own deposition leaves of each window if its carbon can also become graphite with no barrier": {"rev-vdW-DF2": "150 to 350 °C", "r²SCAN+rVV10": "200 to 375 °C", "optB88-vdW": "150 to 350 °C"}, "caveat": "Within rev-vdW-DF2's window, a long dose of the precursor by itself favours solid C. It might go on decomposing on that solid, which the model can't show, so a real window may end far lower.", "solids_within_a_cycle": "At 250 °C rev-vdW-DF2 favours solid C after Ir(MeCp)(cod), by 0.86 eV an atom; and IrO2 after O2, by 0.47 eV an atom. The model keeps such atoms on top, for another dose to remove, so a real film may be less pure, or that solid."}}